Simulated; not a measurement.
{"formula": "Mg6NiPt5", "space_group": "Cmmm", "property": "Bader charges", "method": {"name": "r²SCAN, with Bader's analysis of the density", "program": "our DFT code", "known_error": "In our tests on over 100 crystals, our DFT code's and VASP's mean charges of an element differed by 0.01 e in the median, and by about 0.3 e at most, in perchlorates, where our DFT code's match a calculation with all the electrons."}, "notes": ["Sites are numbered by element in the order of the structure's list, and are given only where an element's atoms differ by 0.05 e or more.", "A Bader charge is not an oxidation state: in a salt it's usually smaller, and in an alloy it also counts how the atoms share the space.", "Our own script averages the atoms' charges, and gives any maximum of the density on a bond between two like atoms of a non-metal or metalloid to those atoms.", "Electrons between the atoms, as in an electride, count as an atom's unless the density has a maximum there.", "The values leave out spin–orbit coupling."], "values": {"mean_charges_e": {"Mg": 1.61, "Ni": -0.82, "Pt": -1.77}, "charges_of_unlike_sites_e": {"Pt1": -1.79, "Pt2": -1.95, "Pt3": -1.59}, "mean_basin_volumes_Å3": {"Mg": 5.2, "Ni": 18.7, "Pt": 26.6}}, "structure": {"cell": {"a": 4.192, "b": 12.586, "c": 6.912}, "sites": [["Mg", "4k", 0, 0, 0.2485], ["Mg", "8n", 0, 0.334, 0.2473], ["Ni", "2b", 0.5, 0, 0], ["Pt", "2c", 0.5, 0, 0.5], ["Pt", "4i", 0, 0.1629, 0], ["Pt", "4j", 0, 0.1673, 0.5]], "relaxed_in": "r²SCAN", "starting_structure": "a calculated one from the Alexandria database"}, "ground_state": {"method": "r²SCAN", "program": "our DFT code", "energy_above_hull_meV_per_atom": 18, "magnetic_order": "none"}, "run_times": {"this_property": ["Our DFT code, r²SCAN single point with Bader charges (12 atoms, 480 k-points): 50 s on 4 vCPUs (AMD EPYC)."]}}